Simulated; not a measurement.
{"formula": "Sc5BSe4", "space_group": "I4/m", "property": "surface energy and work function", "of": {"face": "(1 1 0)", "termination": "Se, with Sc at 0.27 Å beneath it as cut"}, "method": {"name": "r²SCAN on a slab", "program": "dft", "known_error": "In our r²SCAN tests, work functions were 0.2 eV too low on average and up to 0.7 (37 faces of 16 crystals), and five elements' mean surface energies within 21% of measurement; compounds' are untested."}, "notes": ["The surface stress is rough: in our test on one face of a metal, it went from 0.8 to 1.9 N/m with the mesh and the thickness.", "The cut breaks 18.6 Sc–Se (2.73 to 2.97 Å) bonds per nm², for the two new faces together.", "The slab is bare and stoichiometric. A learned potential (PET-OMat) chose its cut and starting positions, from which r²SCAN relaxed it. A reconstruction may have been missed, and no other thickness was tried."], "values": {"surface_energy_J_per_m2": 0.74, "work_function_eV": 3.18, "tensile_surface_stress_averaged_over_directions_N_per_m": 1.6, "outer_atoms_move_out_from_slab_middle_A": {"Se": 0.09}}, "structure": {"cell": {"a": 8.534, "c": 5.348}, "sites": [["Sc", "2a", 0, 0, 0], ["Sc", "8h", 0.2375, 0.4103, 0], ["B", "2b", 0, 0, 0.5], ["Se", "8h", 0.0937, 0.696, 0]], "relaxed_in": "r²SCAN", "starting_structure": "a calculated one from the Alexandria database", "slab": {"atoms": 30, "thickness_A": 18.1, "surface_cell": {"a": 5.35, "b": 6.6, "gamma": 66.1}}}, "ground_state": {"method": "r²SCAN", "program": "dft", "energy_above_hull_meV_per_atom": 26, "magnetic_order": "none"}, "run_times": {"this_property": ["The learned potential PET-OMat, first guess at the structure, which DFT may not use (10 atoms): 8 s on 4 vCPUs (AMD EPYC).", "The learned potential PET-OMat, screening and relaxations of candidate slabs, 3 runs (at most 112 atoms): from 31 s (1 face) to 3.1 min (14 faces) on 16 vCPUs, summing to 4.5 min.", "r²SCAN relaxation in a fixed cell, 4 runs (cell with vacuum): from 29 s (30 atoms, 49 k-points, 4 steps) to 1.8 min (60 atoms, 18 k-points, 5 steps) on 16 vCPUs, summing to 3.8 min.", "r²SCAN single point, 8 runs: from 24 s (10 atoms, 11×11×11 k-mesh) to 2.5 min (60 atoms, 45 k-points, cell with vacuum) on 16 vCPUs, summing to 7.2 min.", "Together these used 4.2 vCPU-hours.", "These runs were for 4 cuts of its faces together."]}}